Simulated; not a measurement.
{"formula": "BaSr2Ag2Sn2", "space_group": "R-3m", "property": "Bader charges", "method": {"name": "r²SCAN, with Bader's analysis of the density", "program": "our DFT code", "known_error": "In our tests on over 100 crystals, our DFT code's and VASP's mean charges of an element differed by 0.01 e in the median, and by about 0.3 e at most, in perchlorates, where our DFT code's match a calculation with all the electrons."}, "notes": ["A Bader charge is not an oxidation state: in a salt it's usually smaller, and in an alloy it also counts how the atoms share the space.", "Our own script averages the atoms' charges, and gives any maximum of the density on a bond between two like atoms of a non-metal or metalloid to those atoms.", "Electrons between the atoms, as in an electride, count as an atom's unless the density has a maximum there.", "The values leave out spin–orbit coupling."], "caution": "The crystal's structure or ground state is in some doubt; see the notes after the results.", "structure": {"cell": {"a": 5.058, "c": 30.967}, "sites": [["Ba", "3a", 0, 0, 0], ["Sr", "6c", 0, 0, 0.1268], ["Ag", "6c", 0, 0, 0.408], ["Sn", "6c", 0, 0, 0.254]], "relaxed_in": "r²SCAN", "starting_structure": "a calculated one from the Alexandria database"}, "values": {"mean_charges_e": {"Ba": 1.32, "Sr": 1.27, "Ag": -0.65, "Sn": -1.29}, "mean_basin_volumes_Å3": {"Ba": 30.6, "Sr": 23.2, "Ag": 31.6, "Sn": 44.2}}, "ground_state": {"method": "r²SCAN", "program": "our DFT code", "energy_above_hull_meV_per_atom": 45, "magnetic_order": "none"}, "notes_on_the_results": {"notes": ["The remaining notes are on the crystal's structure and ground state.", "The ground state's bands, in r²SCAN, touch or overlap only slightly, and that functional can close a real gap."]}, "run_times": {"this_property": ["Our DFT code, r²SCAN single point with Bader charges (7 atoms, 400 k-points): 20 s on 4 vCPUs (Intel Xeon)."]}}